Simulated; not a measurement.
{"title": "On bare CoO(100), SiCl₄ converts the oxide: one Co atom leaves with Cl ligands, and the rest of the reagent stays", "sort": "conversion", "process": "A model of a step in thermal atomic layer etching. Materials and reagents are varied systematically, so this pair needn't be a known or workable etch.", "surface": "bare CoO(100). The reacting atom is one of the top Co atoms, chosen for its low coordination. It starts with 5 O as neighbours.", "notation": "Each energy is that of its equation's right side less the left, so it's negative where energy is released. What isn't in square brackets is a gas.", "series": [{"series": "On oxides, SiCl₄ converts the oxide: a metal atom leaves with Cl ligands, and the rest of the reagent stays", "what_changes": "the surface", "here": "bare CoO(100)"}, {"series": "On the (100) face of a rock-salt oxide, SiCl₄ converts the oxide: a metal atom leaves with Cl ligands, and the rest of the reagent stays", "what_changes": "the compound", "here": "CoO"}, {"series": "On bare CoO(100), a reagent converts the oxide: one Co atom leaves with Cl ligands, and the rest of the reagent stays", "what_changes": "the reagent", "here": "SiCl₄"}, {"series": "On bare CoO(100), MCl₄ converts the oxide: one Co atom leaves with Cl ligands, and the rest of the reagent stays", "what_changes": "the central atom M", "here": "Si"}], "method": {"slab": "The slab was cut from the crystal, at r²SCAN+rVV10's lattice, as a stoichiometric and nonpolar one whose ending the learned potential PET-MAD chose. Both its sides were relaxed in r²SCAN+rVV10 before its lowest atoms were held. Its ions start in high spin, in an antiferromagnetic order. The searches for lower electronic states keep that order, and no Hubbard U is used. For this record DFT relaxed all but the 32 held atoms of the slab's 128 (Co₆₄O₆₄), in a periodic cell of 11.94 by 12.27 Å at 76° (1.42 nm²) that is 25 Å high.", "dft": "Plane-wave PAW DFT in our DFT code, with a cutoff of 570 eV (around which the plane waves fade out), the Γ point alone, Gaussian smearing of 0.02 eV and a dipole correction. Each gas is one molecule in a box, at the same cutoff. Structures were converged on r²SCAN+rVV10's own forces, to 0.03 eV/Å unless a doubt says otherwise, by our optimiser, in which a learned potential only chooses the next point. Each energy is then a single point with a search for lower electronic states, magnetic ones included. The values in HSE06-D3(BJ), rev-vdW-DF2 and RPBE are such single points on r²SCAN+rVV10's structures, and not those methods' own minima or saddles. RPBE has no dispersion term, so can put a state that dispersion binds, as it does a large adsorbed molecule, far too high.", "search": "Each changed surface was searched with the potential PET-MAD-S 1.6, learned from r²SCAN without spin, with D3(BJ) added, in 480 relaxations from random starts, short hot dynamics, ligands placed anew and hops of anions. That potential was shown Mg in place of Co. The lowest forms were then annealed and ranked again by a second learned potential, for further starts. Only forms in which every ligand is whole and bonded to some metal atom or the new centre, and no other metal atom has moved by over 1.6 Å, were counted. Those counts include a deeper search, from new starts and with more moves of anions, for the surface with 1 Si in place of its Co atom, and 2 Cl adsorbed. Molecules' shapes and spins were searched with the learned potential OrbMol-v2. DFT relaxed the lowest one or few of each, and its own lowest is given. A lower form may exist."}, "known_errors": ["This sort of step hasn't been checked against measurements on surfaces.", "A search with twice the effort and another seed led DFT to a form of one of the changed surfaces over 0.1 eV lower in 11 of 46 repeated cases (by up to 1.33 eV). Those repeats were made without any deeper search. On halides, slabs with 1.5 to 2.1 times the atoms changed 12 cases' energies by 0.076 eV on average (2.1% of their mean size), and by at most 0.22. VASP, on the same structures and where it found the same total moments, changed 26 cases' energies by 0.035 eV on average (1.3% of their mean size), and by at most 0.18. A finer k-mesh changed 24 cases' energies by 0.007 eV on average (0.2% of their mean size), and by at most 0.08.", "With two or more ligands on the atom, one search alone can miss a far lower form. ", "Molecules and crystals passed our check of the changes between like cases, against measured or tabulated enthalpies, which include the vibrations that these energies lack. r²SCAN+rVV10's mean errors, with their shares of the enthalpies' mean size, were 0.17 eV (5%) for 19 sublimations of halides, 0.10 eV (9%) for 13 gaseous dimers and adducts, 0.31 eV (33%) for 9 gas reactions that each exchange two to four F for Cl (half of it from InF₃ alone) and 0.33 eV (35%) for 4 reactions that form gaseous acetylacetonates. In the first two groups its values mostly lie above the enthalpies. On r²SCAN+rVV10's structures the four shares were 4, 8, 50 and 52% in HSE06-D3(BJ); 11, 10, 39 and 46% in rev-vdW-DF2; 43, 42, 41 and 53% in RPBE; 4, 5, 35 and 24% in ωB97M-V.", "Energies are electronic ones, extrapolated to no smearing, with no zero-point, thermal or entropy terms and no spin–orbit coupling. They hold for this slab and coverage, and the slab's size wasn't varied for this case.", "These are differences between minima. No barrier was calculated, nor any decomposition of the ligands, and each gas is the one written molecule, though some would condense or form larger ones.", "A conversion counts from the free reagent and the bare surface, so it includes the binding of all that stays. The merely adsorbed reagent may lie far lower, so a negative value doesn't show that the oxide is etched."], "values": [{"quantity": "energy of the conversion", "definition": "[the starting surface] + SiCl₄ → [the surface with 1 Si in place of its Co atom, and 2 Cl adsorbed] + CoCl₂", "eV": {"r²SCAN+rVV10": -1.31, "HSE06-D3(BJ)": -1.47, "rev-vdW-DF2": -2.0, "RPBE": -1.59}, "agreement": "The 3 methods with dispersion agree on the sign, and span 0.69 eV, or 53% of r²SCAN+rVV10's value. RPBE, without dispersion, has the same sign as r²SCAN+rVV10."}], "notes": ["In rev-vdW-DF2 a slab has next to no gap where r²SCAN+rVV10 gives it one, so those values are less sure.", "HSE06-D3(BJ)'s values are less sure, since the program warned of the starting surface and the surface with 1 Si in place of its Co atom, and 2 Cl adsorbed (dispersion reference change).", "D3's coefficients for Co switch near these structures, by a step of about 0.08 eV for each such atom, so HSE06-D3(BJ)'s values, and any that build on them, are less sure."], "states": {"about": "All of these are r²SCAN+rVV10's, unless a key names another method. An atom's number is its place in the cell, and a bonded neighbour is any atom within about 1.3 times the sum of the covalent radii. Atoms' moments are Hirshfeld's. A slab's gap and edges are those of the whole thin slab at its k-points, surface states and underside included, so they aren't the material's own. Where a molecule has no bound empty level, its LUMO is a state of its box. The dipole is the whole cell's, and is positive where its positive end is on top. Numbers differ from state to state. Positions are those of the reacting atom, its ligands and their bonded neighbours, or of the atoms around a vacancy, with the vacuum along +z.", "each": [{"state": "the starting surface", "formula": "Co₆₄O₆₄", "bonded_neighbours_Å": {"Co55": "O103 2.09, O106 2.09, O81 2.10, O108 2.12, O105 2.12"}, "bonds_that_tie_it_to_the_surface_Å": {"Co55": [2.09, 2.09, 2.1, 2.12, 2.12]}, "bader_charges_e": {"Co55": 1.3}, "moments_muB": {"cell": 0.0, "Co55": 2.58, "sizes on the other Co": "2.53 to 2.58"}, "gap_eV": {"r²SCAN+rVV10": 1.05, "HSE06-D3(BJ)": 3.11}, "band_edges_from_the_vacuum_eV": {"r²SCAN+rVV10": {"highest_filled": -4.02, "lowest_empty": -2.96}, "HSE06-D3(BJ)": {"highest_filled": -5.07, "lowest_empty": -1.96}}, "dipole_e_Å": -0.01, "positions_Å": "Co55 2.99 6.04 12.30; O81 2.99 5.98 10.21; O103 1.49 7.51 12.33; O105 1.49 4.53 12.33; O106 4.48 7.51 12.33; O108 4.48 4.53 12.33"}, {"state": "SiCl₄", "formula": "SiCl₄", "bonded_neighbours_Å": {"Si1": "Cl3 2.02, Cl2 2.02, Cl5 2.02, Cl4 2.02"}, "bader_charges_e": {"Si1": 3.03, "Cl5": -0.76}}, {"state": "the surface with 1 Si in place of its Co atom, and 2 Cl adsorbed", "formula": "Co₆₃SiO₆₄Cl₂", "other_starts_relaxed_by_dft_lie_higher_by_eV": [0.11, 0.12, 0.13], "bonded_neighbours_Å": {"Si128": "O105 1.73, O80 1.73, O107 1.74, O102 1.76, O104 1.77"}, "bonds_that_tie_it_to_the_surface_Å": {"Si128": [1.73, 1.73, 1.74, 1.76, 1.77]}, "ligands'_bonds_to_metal_atoms_Å": ["Cl: Cl129–Co49 2.27, Cl129–Co59 2.45", "Cl: Cl130–Co49 2.32, Cl130–Co58 2.33"], "bader_charges_e": {"Si128": 3.27, "Cl129": -0.64, "Cl130": -0.64, "sum over the ligands": -1.28}, "moments_muB": {"cell": -3.0, "Si128": -0.01, "sizes on the other Co": "2.51 to 2.60"}, "gap_eV": {"r²SCAN+rVV10": 1.02, "HSE06-D3(BJ)": 3.09}, "band_edges_from_the_vacuum_eV": {"r²SCAN+rVV10": {"highest_filled": -4.97, "lowest_empty": -3.95}, "HSE06-D3(BJ)": {"highest_filled": -6.11, "lowest_empty": -3.01}}, "dipole_e_Å": -0.79, "positions_Å": "Co49 5.94 9.84 13.38; Co58 5.98 12.26 12.46; Co59 5.90 6.43 12.56; O80 3.00 5.97 10.31; O102 1.66 7.21 12.25; O104 1.72 4.76 12.24; O105 4.09 7.30 12.23; O107 4.19 4.86 12.39; Si128 2.94 6.01 12.03; Cl129 5.89 7.89 14.53; Cl130 5.96 11.73 14.73"}, {"state": "CoCl₂", "formula": "CoCl₂", "bonded_neighbours_Å": {"Co1": "Cl2 2.06, Cl3 2.06"}, "bader_charges_e": {"Co1": 1.06, "Cl2": -0.53, "Cl3": -0.53}, "moments_muB": {"molecule": 3.0, "Co1": 2.58, "Cl2": 0.21, "Cl3": 0.21}, "homo_lumo_gap_eV": {"r²SCAN+rVV10": 1.79, "HSE06-D3(BJ)": 4.3}, "positions_Å": "Co1 8.00 8.01 8.01; Cl2 9.47 9.05 7.00; Cl3 6.54 6.96 9.01"}]}, "run_times": ["r²SCAN+rVV10 relaxation in our DFT code, with the learned potential PET-MAD choosing the steps, 5 runs (128 to 130 atoms): 1,036 to 3,809 s each on 16 vCPUs (AMD EPYC).", "r²SCAN+rVV10 single point in our DFT code, with a search for lower electronic states, 5 runs (128 to 130 atoms): 737 to 1,987 s each on 16 vCPUs (AMD EPYC).", "search for low forms with the learned potential PET-MAD and D3(BJ), 4 runs (129 to 130 atoms): 1,459 to 2,428 s each on 16 vCPUs (AMD EPYC).", "search for low forms with the learned potential PET-MAD and D3(BJ) (128 atoms): 2,340 s on 32 vCPUs (AMD EPYC).", "rev-vdW-DF2 single point in our DFT code, with a search for lower electronic states, 2 runs (128 to 130 atoms): 273 to 577 s each on 16 vCPUs (AMD EPYC).", "RPBE single point in our DFT code, with a search for lower electronic states, 2 runs (128 to 130 atoms): 866 to 901 s each on 16 vCPUs (AMD EPYC).", "HSE06-D3(BJ) single point in our DFT code, with a search for lower electronic states, 2 runs (128 to 130 atoms): 78 to 184 s each on one H200.", "search for a molecule's low forms with the learned potential OrbMol-v2, 2 runs (3 to 5 atoms): 11 to 13 s each on 8 vCPUs (AMD EPYC).", "r²SCAN+rVV10 relaxation of a molecule in our DFT code, with the learned potential OrbMol-v2 choosing the steps, 2 runs (3 to 5 atoms): 17 to 84 s each on 16 vCPUs (AMD EPYC).", "r²SCAN+rVV10 single point of a molecule in our DFT code, with a search for lower electronic states, 2 runs (3 to 5 atoms): 31 to 79 s each on 8 vCPUs (AMD EPYC).", "rev-vdW-DF2 single point of a molecule in our DFT code, with a search for lower electronic states, 2 runs (3 to 5 atoms): 20 to 40 s each on 8 vCPUs (AMD EPYC).", "RPBE single point of a molecule in our DFT code, with a search for lower electronic states, 2 runs (3 to 5 atoms): 10 to 25 s each on 8 vCPUs (AMD EPYC).", "HSE06-D3(BJ) single point of a molecule in our DFT code, with a search for lower electronic states (5 atoms): 25 s on 8 vCPUs (AMD EPYC).", "ωB97M-V single point of a molecule in our DFT code, with a search for lower electronic states (5 atoms): 87 s on 8 vCPUs (AMD EPYC).", "anneals by molecular dynamics, and relaxations with a learned potential, and not DFT (130 atoms): 177 s on one shared H100.", "HSE06-D3(BJ) single point of a molecule in our DFT code, with a search for lower electronic states (3 atoms): 17 s on one H200.", "ωB97M-V single point of a molecule in our DFT code, with a search for lower electronic states (3 atoms): 27 s on one H200."]}